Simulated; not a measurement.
{"formula": "RbCdAuS2", "space_group": "Pcca", "property": "Seebeck coefficient against doping and temperature", "of": {"carriers": "electrons"}, "method": {"name": "Boltzmann equation at a constant relaxation time, on r²SCAN's bands with spin–orbit coupling and without rVV10", "program": "The DFT code and BoltzTraP2 26.3.1", "known_error": "In our only tests with gaps over 1 eV in r²SCAN, on three oxides and TiCoSb, whose gaps reach 2.2 eV, it fell short of all 14 measured coefficients, typically by a third. Our checks add no k-points between the lines that a note describes, so a value can occasionally be off by several times what they show, above all where many bands cross near an edge, as in a supercell."}, "notes": ["Each mass is that of one parabolic band with as many electrons and the same conductivity or Seebeck coefficient.", "The values without an axis are for grains of all orientations side by side.", "While one sign of carrier conducts, the coefficient depends on how the relaxation time changes with energy, and not on its length. The second set of values has scattering in proportion to the density of states, which in doped crystals missed measurements by more, nearly always falling short, and sometimes had the wrong sign.", "Doping only moves the Fermi level in the static crystal's bands, which is crude at 10²¹ per cm³. Phonon drag and polarons are left out, and whether the crystal can be so doped or so heated isn't calculated.", "The remaining notes are on the crystal's structure and ground state.", "The gap in r²SCAN+rVV10 is typically 20 to 30% too narrow, by our tests."], "structure": {"cell": {"a": 13.787, "b": 5.622, "c": 6.868}, "sites": [["Rb", "4c", 0, 0.2866, 0.25], ["Cd", "4d", 0.25, 0, 0.0903], ["Au", "4e", 0.25, 0.5, 0.3461], ["S", "8f", 0.1343, 0.2019, 0.8418]], "relaxed_in": "r²SCAN+rVV10", "starting_structure": "a measured one from the Crystallography Open Database"}, "values": {"net_doping_per_cm3": [1e+18, 1e+19, 1e+20, 1e+21], "seebeck_coefficient_microvolt_per_K": {"300 K": [-442, -248, -85, -28], "600 K": [-533, -336, -157, -56], "900 K": [-595, -398, -212, -79]}, "seebeck_coefficient_with_scattering_by_density_of_states_microvolt_per_K": {"300 K": [-394, -203, -54, -3], "600 K": [-480, -283, -106, -11], "900 K": [-531, -334, -147, -22]}, "seebeck_coefficient_by_axis_microvolt_per_K": {"a": {"300 K": [-446, -252, -92, -17], "600 K": [-537, -341, -158, -39], "900 K": [-592, -394, -205, -59]}, "b": {"300 K": [-432, -237, -66, -35], "600 K": [-516, -319, -144, -65], "900 K": [-586, -389, -209, -88]}, "c": {"300 K": [-447, -254, -94, -34], "600 K": [-543, -347, -166, -64], "900 K": [-606, -409, -223, -90]}}, "conductivity_over_relaxation_time_1e18_per_ohm_m_s": {"300 K": [0.061, 0.61, 5.3, 40], "600 K": [0.054, 0.54, 5.0, 38], "900 K": [0.049, 0.49, 4.6, 36]}, "conductivity_over_relaxation_time_by_axis_1e18_per_ohm_m_s": {"a": {"300 K": [0.071, 0.7, 6.5, 43], "600 K": [0.065, 0.65, 6.2, 40], "900 K": [0.059, 0.59, 5.6, 37]}, "b": {"300 K": [0.061, 0.6, 4.5, 35], "600 K": [0.048, 0.47, 4.0, 33], "900 K": [0.041, 0.41, 3.7, 31]}, "c": {"300 K": [0.052, 0.52, 4.9, 43], "600 K": [0.05, 0.49, 4.8, 42], "900 K": [0.047, 0.47, 4.6, 40]}}, "fermi_level_above_the_conduction_band_bottom_eV": {"300 K": [-0.07, 0.0, 0.1, 0.41], "600 K": [-0.19, -0.07, 0.08, 0.4], "900 K": [-0.34, -0.16, 0.04, 0.38]}, "conductivity_mass_in_electron_masses": {"300 K": [0.46, 0.46, 0.53, 0.7], "600 K": [0.52, 0.52, 0.57, 0.73], "900 K": [0.57, 0.58, 0.61, 0.78]}, "seebeck_mass_in_electron_masses": {"300 K": [0.67, 0.67, 0.64, 0.94], "600 K": [0.68, 0.68, 0.7, 0.94], "900 K": [0.73, 0.73, 0.76, 0.91]}, "highest_power_factor_over_relaxation_time_1e10_W_per_m_K2_s": {"300 K": 4.7, "600 K": 14, "900 K": 26}, "doping_at_that_power_factor_per_cm3": {"300 K": 4e+19, "600 K": 5e+20, "900 K": 5e+20}, "seebeck_coefficient_at_that_power_factor_microvolt_per_K": {"300 K": -150, "600 K": -79, "900 K": -116}, "with_a_coefficient_of_at_least_100_microvolt_per_K": {"highest_power_factor_over_relaxation_time_1e10_W_per_m_K2_s": {"600 K": 13}, "doping_at_that_power_factor_per_cm3": {"600 K": 3e+20}, "seebeck_coefficient_at_that_power_factor_microvolt_per_K": {"600 K": -101}}, "gap_of_these_bands_eV": 2.33}, "ground_state": {"method": "r²SCAN+rVV10", "program": "dft", "energy_above_hull_meV_per_atom": 3, "magnetic_order": "none"}, "notes_on_the_results": {"notes": ["The bands have a gap of 2.33 eV, against a gap of 2.40 eV without spin–orbit coupling.", "The sums count the calculated bands' states within 1.2 eV of the band edges, with BoltzTraP2's limit on the Fermi function's argument (fd._FD_XMAX) set to 60. For the second set, our script finds the mean squared velocity at each energy in bins of 0.005 meV, on up to eight randomly shifted k-meshes.", "BoltzTraP2 interpolated the bands from 675 k-points that symmetry leaves distinct, and misses further points near the edges by about 1 meV. The crystal's lattice planes lie up to 13.8 Å apart, so each k-point near a band edge was put on a line of 16 across the zone, at right angles to those planes. As a check, the sums were repeated with lines of half as many, and with a Fourier series that is smoother from one line to the next, each time with other random shifts. That changes the given tables of Seebeck coefficients and conductivities by 3% or less, with a coefficient's size taken as at least 86 μV/K and at most 500.", "The highest power factor is sought among the dopings of 10¹⁷ to 10²¹ per cm³ that give the coefficient the carriers' own sign, and leave the Fermi level within 0.5 eV of the gap. At 600 K its coefficient is under 100 μV/K in size, so the carriers' own conduction of heat would leave a poor thermoelectric."]}, "run_times": {"this_property": ["r²SCAN single point, 2 runs (20 atoms): 24 s (16 k-points) and 35 s (80 k-points) on 4 vCPUs (AMD EPYC).", "r²SCAN single point with band energies, 3 runs (20 atoms, 16 k-points): from 10 s (bands at 33 k-points) to 14 s (bands at 25 k-points) on 16 vCPUs (AMD EPYC), summing to 38 s.", "r²SCAN+SOC single point with band energies, 3 runs (20 atoms, 16 k-points): from 20 s (bands at 24 k-points) to 2.7 min (bands at 105 k-points) on 16 vCPUs, summing to 4.4 min.", "r²SCAN+SOC single point with band energies, 4 runs (20 atoms, 16 k-points): from 4.0 min (bands at 132 k-points) to 7.6 min (bands at 133 k-points) on 16 vCPUs (Intel Xeon), summing to 23 min.", "BoltzTraP2, band interpolation and Boltzmann transport, 3 runs (20 atoms, 18 bands): from 30 s (360 irreducible k-points) to 42 s (675 irreducible k-points) on 4 vCPUs (Intel Xeon), summing to 1.8 min.", "Together these used 7.7 vCPU-hours."]}}